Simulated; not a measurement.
{"formula": "Cs3RbTc2O8", "space_group": "C2/m", "property": "magnetic ground state among collinear orders", "method": {"name": "r²SCAN", "program": "dft", "known_error": "On insulators without a U in our tests, it told rightly whether a magnet has a net moment or is an antiferromagnet in 124 of 135, missed measured ordered moments by 0.4 μB on average, and gave an order to 9 of 22 that really have none. Its competing phases and elements may have used any of our builds. Put on one zero, their energies agreed within 0.13 meV per atom in nine of ten, but about one magnetic run in fifty ended in another state."}, "notes": ["The moments are spins alone, and a site's is that within a sphere whose radius is about 0.4 of its atom's shortest bond. That holds only a third to three quarters of a 4d or 5d ion's spin.", "A label such as O2 counts that element's sites, in the structure's order."], "caution": "Some of these results are doubtful; see the notes after them.", "structure": {"cell": {"a": 11.264, "b": 6.538, "c": 8.482, "beta": 90.3}, "sites": [["Cs", "2a", 0, 0, 0], ["Cs", "4i", 0.3344, 0, 0.3372], ["Rb", "2c", 0, 0, 0.5], ["Tc", "4i", 0.3324, 0, 0.7925], ["O", "4i", 0.1839, 0, 0.7197], ["O", "4i", 0.3238, 0, 0.998], ["O", "8j", 0.0933, 0.2851, 0.2881]], "relaxed_in": "r²SCAN", "starting_structure": "a calculated one from the Alexandria database"}, "values": {"magnetic_order": "ferromagnetic", "kind_of_order_is_decided_in_this_method": false, "net_moment_μB_per_formula_unit": 2.0, "magnetisation_T": 0.075, "site_moments_μB": {"Tc": 0.41, "O2": 0.05, "O3": 0.06, "O1": 0.08}, "list_of_orders_from_another_structure_or_filling": [{"order": "spins opposed in none of the Tc–Tc pairs at 5.15 Å and all at 6.22 Å", "energy_meV_per_magnetic_atom": -0.2}, {"order": "parallel spins", "energy_meV_per_magnetic_atom": 0}, {"order": "spins opposed in 1/3 of the Tc–Tc pairs at 5.15 Å and none at 6.22 Å", "energy_meV_per_magnetic_atom": 0.1}, {"order": "spins opposed in 1/3 of the Tc–Tc pairs at 5.15 Å and all at 6.22 Å", "energy_meV_per_magnetic_atom": 0.4}, {"order": "spins opposed in all of the Tc–Tc pairs at 5.15 Å and all at 6.22 Å", "energy_meV_per_magnetic_atom": 0.4}]}, "ground_state": {"method": "r²SCAN", "program": "dft", "energy_above_hull_meV_per_atom": 7}, "notes_on_the_results": {"notes": ["By their coarse meshes of k-points, the list's energies can be several meV off.", "The runs in the list of orders had another structure, spin state or filling of the orbitals than the ground state, so their energies don't measure the coupling of its spins.", "The crystal's relaxation began in space group P-3m1 with 14 atoms in the primitive cell, and didn't keep that symmetry.", "The magnetic order is undecided, since the lowest states are too close to rank with confidence. One of them has opposed spins and no net moment, and the values are for another.", "No state is clearly lower than this one, of those found from 17 collinear starts. The list's distances and energies, per Tc, are from rougher runs with fewer k-points, on one structure close to the final one. With the two compared states relaxed and with the full k-points, the best other state lies 0.3 meV per Tc lower. That is so slight that parallel spins are shown by convention. The list leaves out further states, from +1.1 up.", "The starting structure's symmetry leaves electrons in a partly filled degenerate level, so strains that split it were tried too, and led to this state.", "Parallel spins gain 65 meV per Tc on leaving the crystal's symmetry, under which the electrons share a degenerate level's orbitals equally. That comes from filling some of those orbitals rather than others, together with the distortion, and mostly from the filling if the atoms hardly move.", "Without a U, the gap in r²SCAN of a compound with moments on an open d shell can be several times too narrow."]}}